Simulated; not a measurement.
{"formula": "SrLaAl4", "space_group": "F-43m", "property": "optical response and colour of a metal", "method": {"name": "r²SCAN", "program": "dft", "known_error": "In our tests on 21 metals, its reflectance near 633 nm missed the measured one by 4 percentage points in the median, but by 19 to 28 in copper, TiN and AuAl₂, and in an earlier test by 38 in VN."}, "notes": ["The spectrum is that of independent particles, without local fields or spin–orbit coupling. The free electrons' damping isn't calculated, but taken as 0.1 eV. The transitions between bands are smeared by 0.1 eV, and their lifetimes, which would smooth peaks and dips, are left out.", "A reflectance is a flat surface's at normal incidence, and the colour is that of its mirror reflection in daylight. They and ε are means over polarisations. The film is free-standing and has that mean ε, and the sunlight is AM1.5G. The sphere is far smaller than the wavelength, and a value for a range is a mean over photon energy. The dip is the lowest clear local minimum from 390 to 750 nm, and its place is only rough.", "r²SCAN misplaces the f levels of La, so the transitions from or to them are unreliable.", "The lowest plasmon is taken as the first energy at which ε₁ rises through zero with an ε₂ under 2, or under 5 if that zero is sharp. The strongest peak of energy loss can lie far higher. Over 8 eV ε₁ often grazes zero, so the plasmon can be many eV wide, and another zero could have counted. Its energy hasn't been tested against measurement."], "values": {"unscreened_plasma_energy_of_free_electrons_eV": 3.89, "lowest_plasmon_eV": 12.76, "interband_onset_eV": null, "reflectance_percent": {"450 nm": 56, "550 nm": 63, "633 nm": 60, "650 nm": 62}, "permittivity_at_633_nm": {"ε1": -5.2, "ε2": 23}, "dip_in_reflectance": {"wavelength_nm": 610, "reflectance_percent": 59}, "interband_ε2": {"0.5 eV": 78, "0.75 eV": 63, "1 eV": 35, "1.25 eV": 32, "1.5 eV": 29, "2 eV": 23, "3 eV": 13, "5 eV": 7.2}, "plasmonic_quality_−ε1/ε2_at_633_nm": 0.23, "colour_CIELAB": {"L*": 83, "a*": -4, "b*": 5, "C*": 7}, "sunlight_absorbed_by_an_opaque_piece_percent": 37, "daylight_through_a_10_nm_film_percent": 19, "absorption_of_a_small_sphere_in_water_um2_per_um3": {"400 to 700 nm": 15, "700 to 1350 nm": 4.5}, "mean_interband_ε2_from_800_to_2500_nm": 47}, "structure": {"cell": {"a": 8.184}, "sites": [["Sr", "4a", 0, 0, 0], ["La", "4c", 0.25, 0.25, 0.25], ["Al", "16e", 0.6245, 0.6245, 0.6245]], "relaxed_in": "r²SCAN", "starting_structure": "a calculated one, made by putting other elements into a structure from the Materials Project or the Crystallography Open Database and relaxing it with the learned potential PET-OMat"}, "ground_state": {"method": "r²SCAN", "program": "dft", "energy_above_hull_meV_per_atom": 19, "magnetic_order": "none"}, "notes_on_the_results": {"notes": ["With the transitions between bands, the lowest plasmon lies at 12.76 eV, where the mean ε₁ rises through zero and ε₂, with the free electrons' part, is 0.18.", "The mean ε₂ of the transitions between bands is already over 1 at 0.3 eV, the lowest energy that is looked at, so no onset is given. A clear window, in which it stays under 1 just above the plasmon, is looked for only where the plasmon lies under 5 eV.", "The absorption of a small sphere of it in water has no strong, clear peak between 0.5 and 5 eV, but rises to 67 μm² per μm³ by 5 eV. The sphere's plasmon needs ε₁ near −3.5 and a small ε₂."]}, "run_times": {"this_property": ["r²SCAN single point with independent-particle optics (6 atoms, 432 k-points, 74 bands, k·p interpolation between the k-points): 25 s on 4 vCPUs (AMD EPYC)."]}}